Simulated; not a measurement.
{"formula": "BaMgCrF7", "space_group": "P2_1/c", "property": "magnetic ground state among collinear orders", "method": {"name": "r²SCAN+U (U = 1 eV on Cr)", "program": "dft", "known_error": "On oxides and halides with a U in our tests, it told rightly whether a magnet has a net moment or is an antiferromagnet in 158 of 184, missed measured ordered moments by 0.3 μB on average, and gave an order to 10 of 11 that really have none. Its competing phases and elements may have used any of our builds. Put on one zero, their energies agreed within 0.13 meV per atom in nine of ten, but about one magnetic run in fifty ended in another state."}, "notes": ["The moments are spins alone, and a site's is that within a sphere whose radius is about 0.4 of its atom's shortest bond.", "In our tests on five chlorides and bromides, the gap in r²SCAN with a U was up to 1.5 eV too narrow. We have tested no fluoride, whose gap may be several eV too narrow."], "caution": "Some of these results are doubtful; see the notes after them.", "values": {"magnetic_order": "ferromagnetic", "kind_of_order_is_decided_in_this_method": false, "net_moment_μB_per_formula_unit": 3.0, "magnetisation_T": 0.27, "site_moments_μB": {"Cr": 2.37}}, "structure": {"cell": {"a": 5.516, "b": 9.807, "c": 9.554, "beta": 93.04}, "sites": [["Ba", "4e", 0.2385, 0.1784, 0.0006], ["Mg", "4e", 0.1948, 0.6054, 0.811], ["Cr", "4e", 0.3057, 0.6137, 0.187], ["F", "4e", 0.0267, 0.7123, 0.2495], ["F", "4e", 0.1165, 0.5426, 0.6267], ["F", "4e", 0.1297, 0.047, 0.6312], ["F", "4e", 0.2424, 0.6902, 0.0012], ["F", "4e", 0.3833, 0.5447, 0.3665], ["F", "4e", 0.3906, 0.0503, 0.3736], ["F", "4e", 0.4744, 0.7211, 0.7466]], "relaxed_in": "r²SCAN+U (U = 1 eV on Cr)", "starting_structure": "a calculated one from the Materials Project"}, "ground_state": {"method": "r²SCAN+U", "program": "dft", "energy_above_hull_meV_per_atom": 8}, "notes_on_the_results": {"notes": ["The lowest orders that were compared lie within 1 meV per magnetic atom of each other, so in this method the crystal would order only below about 10 K, if at all, unless other pairs of spins couple more strongly.", "The magnetic order is undecided, since the lowest states are too close to rank with confidence. One of them has opposed spins and no net moment, and the values are for another.", "This is the lowest state found from 14 collinear starts. The gap depends on the order: in r²SCAN+U and on the same k-points, another state, with opposed spins and no net moment, has a gap that is 0.07 eV wider."]}}